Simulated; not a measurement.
{"formula": "Sc2BiSe", "space_group": "R-3m", "property": "surface energy and work function", "of": {"face": "(1 0 -1 1)", "termination": "half a plane of Se, with Sc at 0.89 Å beneath it as cut"}, "method": {"name": "r²SCAN on a slab", "program": "dft", "known_error": "In our r²SCAN tests, work functions were 0.2 eV too low on average and up to 0.7 (37 faces of 16 crystals), and five elements' mean surface energies within 21% of measurement; compounds' are untested."}, "notes": ["The surface stress is rough: in our test on one face of a metal, it went from 0.8 to 1.9 N/m with the mesh and the thickness.", "The cut leaves half of one plane on each side, and a face that ends in a whole plane can have very different values.", "The cut breaks 10.9 Sc–Se (2.78 Å) and 7.3 Sc–Bi (2.96 Å) bonds per nm², for the two new faces together.", "The slab is bare and stoichiometric. A learned potential (PET-OMat) chose its cut and starting positions, from which r²SCAN relaxed it. A reconstruction may have been missed, and no other thickness was tried.", "The values leave out spin–orbit coupling."], "structure": {"cell": {"a": 4.028, "c": 20.115}, "sites": [["Sc", "6c", 0, 0, 0.242], ["Bi", "3a", 0, 0, 0], ["Se", "3b", 0, 0, 0.5]], "relaxed_in": "r²SCAN", "starting_structure": "a calculated one from the Alexandria database", "slab": {"atoms": 40, "thickness_A": 17.2, "surface_cell": {"a": 7.1, "b": 8.06, "gamma": 73.5}}}, "values": {"surface_energy_J_per_m2": 0.74, "work_function_eV": 3.9, "tensile_surface_stress_averaged_over_directions_N_per_m": 0.5, "outer_atoms_move_out_from_slab_middle_A": {"Se": -0.12}}, "ground_state": {"method": "r²SCAN", "program": "dft", "energy_above_hull_meV_per_atom": 53, "magnetic_order": "none"}, "run_times": {"this_property": ["The learned potential PET-OMat, first guess at the structure, which DFT may not use (4 atoms): 13 s on 4 vCPUs (Intel Xeon).", "The learned potential PET-OMat, screening and relaxations of candidate slabs, 3 runs (at most 112 atoms): from 19 s (1 face) to 96 s (13 faces) on 16 vCPUs, summing to 2.5 min.", "r²SCAN relaxation in a fixed cell (20 atoms, 45 k-points, cell with vacuum, 5 steps): 1.8 min on 4 vCPUs (Intel Xeon Platinum 8259CL).", "r²SCAN single point, 2 runs: 70 s (4 atoms, 2,254 k-points) and 2.2 min (20 atoms, 98 k-points, cell with vacuum) on 4 vCPUs (Intel Xeon).", "r²SCAN relaxation in a fixed cell, 2 runs (cell with vacuum): 27 s (16 atoms, 54 k-points, 5 steps) and 1.8 min (40 atoms, 30 k-points, 6 steps) on 16 vCPUs (AMD EPYC).", "r²SCAN single point, 4 runs: from 23 s (8 atoms, 1,064 k-points) to 73 s (40 atoms, 56 k-points, cell with vacuum) on 16 vCPUs (AMD EPYC), summing to 2.5 min.", "Together these used 2.3 vCPU-hours.", "These runs were for 3 cuts of its faces together."]}}